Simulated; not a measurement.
{"series": "N at the O vacancy of amorphous InGaZn₄O₇ in a stack of amorphous HfO₂ on amorphous InGaZn₄O₇, by its depth at interface 1, amorphous InGaZn₄O₇ under amorphous HfO₂", "what_changes": "its depth, and with it the local bonds and strain, which differ from site to site", "about": "These values are gathered from the members' own records, and the series may have further members that aren't given here. A pair of members is compared in the methods that have both. The methods disagree on it if two put it in opposite orders, each by more than any stated margin, and it's otherwise too close to tell if one is within that margin. Signs are counted likewise. A percentage is null where the mean size is within the margin. Agreement between methods doesn't show that they're right.", "quantities": [{"quantity": "the binding energy against the free atoms or radicals, in eV, with the Fermi level at mid-gap in amorphous InGaZn₄O₇", "methods_and_checks": ["Plane-wave PAW DFT, with waves that fade out about a cutoff of 510 eV and end at 561, the one k-point (¼, ¼, ¼) and 0.01 eV of Gaussian smearing. The meta-GGA r²SCAN and the screened hybrid HSE06 each relaxed all the atoms, at a fixed lattice. The learned potential PET-MAD proposed the forms. Each defect is in its lowest held charge, and a group such as OH is whole unless a note says otherwise. A layer's band edges are calculated apart, in the same functional on a k-mesh, and lined up by the potential at its inner atoms. They are the bulk material's, and lack a thin layer's confinement, though a monolayer's are those of the lone sheet. A crystal's have r²SCAN's shift from spin–orbit coupling, which nothing else has, and a glass's lie in the tails of its bands. Against 10 measured activation energies of H₂'s reaction with dangling bonds and of the H's loss, with zero-point terms, HSE06 was 0.35 eV off on average (16% of their size). That missed our marks, but beat predicting no change between like cases. The others' mean misses were: HISS 0.36 eV (17%), r²SCAN 0.39 eV (18%). At the Si and Ge of a channel, its barriers counted from H₂ in the gas were on average 0.33 eV too low (21%), and its energies to free an H atom 0.48 eV too high (18%). Some of the measured barriers count from H₂ dissolved in the oxide, which could move that first error by 0.1 eV (6%) either way. Those are all in Si, SiGe, SiC or SiO₂, and no other material's, passivant's or step's energy was checked. r²SCAN's anharmonic X–H stretches were on average 2.6% from 12 measured ones, some of them on free surfaces. That failed our check, as it did no better between like cases than predicting no change. Against 10 measured levels of dangling bonds at Si and SiC under SiO₂, HSE06 was 0.58 eV off on average (28% of the gap). That failed our check, as it did no better between like cases than predicting no change. On Si its +1/0 levels were on average 0.31 eV too low (28%), and its 0/−1 levels 0.13 eV too high (12%). On SiC those of a C adatom over a second-layer C, which may not be the measured centre, were 2.01 eV too high (62%). Against 46 measured levels of main-group defects in bulk crystals, placed in the middle of such stacks' channels, HSE06 gave a value for 43, and was 0.13 eV off on average (7% of the gap). That missed our marks, but beat predicting no change between like cases. Against 24 measured levels of transition metals placed likewise, HSE06 was 0.18 eV off on average (13% of the gap). That passed our check. Against 9 measured levels in insulators, which are less surely assigned, HSE06 gave a value for 7, and was 0.54 eV off on average (8% of the insulator's calculated gap), mostly too low. That missed our marks, but beat predicting no change between like cases. Against 36 measured valence offsets at insulators, HSE06 was 0.73 eV off on average (36% of their size), mostly too low. That missed our marks, but beat predicting no change between like cases. HSE06's isotropic hyperfine couplings were a median of 22% from 9 measured ones. That missed our marks, but beat predicting no change between like cases."], "members": [{"member": "at a depth of 0.6 Å (O142, which was bonded to one Ga, one Hf and one Zn)", "note": "At mid-gap HSE06 has the charge +2 when bare, and +5 with the passivant. Bare: In HSE06's charge +2 and +1 the atoms that have moved or rebonded reach nearly or right across the cell, so that form may need its own periodic images. Bare: In r²SCAN charge +2 lies 1.80 eV lower, by its relaxation alone, once the defect has moved to a site nearby, which isn't counted here. Bare: In HSE06's charge +2 the stack has rebonded well beyond the defect, and an atom over 5 Å away has moved by over 1 Å. Its energy and levels include that rearrangement. With the passivant: In HSE06 these atoms have left their sites in the clean stack, by up to 2.5 Å: in charge +5 and +4, O184, O190 and O218; in charge +3, O190. The energies and levels of such a charge include that rearrangement. With the passivant: In HSE06's charge +5 and +4 the stack has rebonded well beyond the defect, and an atom over 5 Å away has moved by over 1 Å. Its energy and levels include that rearrangement. "}, {"member": "at a depth of 1.8 Å (O92, which was bonded to two Zn, one Ga and one In)", "note": "At mid-gap HSE06 has the charge +2 when bare, and +4 with the passivant. With the passivant: In HSE06 these atoms have left their sites in the clean stack, by up to 3.0 Å: in charge +5, +4 and +3, N264 and O117; in charge +2, O190; in charge +1, N264. The energies and levels of such a charge include that rearrangement. With the passivant: In charge −1 the atoms ended in different forms in HSE06 and r²SCAN, so part of their difference is one of structure. ", "HSE06": 3.65, "HISS": 3.6, "r²SCAN": 2.94}, {"member": "at a depth of 2.7 Å (O84, which was bonded to three Zn and one Ga)", "note": "At mid-gap HSE06 has the charge +2 when bare, and +5 with the passivant. Bare: In HSE06's charge +2 the atoms that have moved or rebonded reach nearly or right across the cell, so that form may need its own periodic images. In HSE06's charge +5 the passivant has left the vacancy's neighbours, and bonds only to O76 and O104. The vacancy has itself moved or spread, so that charge's energies and levels include a rearrangement, which the bare defect's may lack. In HSE06's charge +4 and +3 the passivated vacancy has moved or spread, by the test that the bare one has. Such a charge's energies and levels include that rearrangement. Bare: In HSE06's charge +2 the stack has rebonded well beyond the defect, and an atom over 5 Å away has moved by over 1 Å. Its energy and levels include that rearrangement. With the passivant: In HSE06 these atoms have left their sites in the clean stack, by up to 2.2 Å: in charge +5, O104 and O131; in charge +4 and +3, N264, O104, O117, O131 and O210; in charge +2, N264. The energies and levels of such a charge include that rearrangement. With the passivant: In charge +5 the atoms ended in different forms in HSE06 and r²SCAN, so part of their difference is one of structure. With the passivant: In HSE06's charge +5, +4, +3 and +2 the stack has rebonded well beyond the defect, and an atom over 5 Å away has moved by over 1 Å. Its energy and levels include that rearrangement. With the passivant: In HSE06 the far atoms' potential fits the model of charge +5 poorly, so its correction is less sure."}, {"member": "at a depth of 6.7 Å (O86, which was bonded to two Ga and one Zn)", "note": "At mid-gap HSE06 has the charge +2 when bare, and +5 with the passivant. Bare: In HSE06's charge +2 the atoms that have moved or rebonded reach nearly or right across the cell, so that form may need its own periodic images. In HSE06's charge +5 the passivant has left the vacancy's neighbours, and bonds only to O100 and O102. The vacancy has itself moved or spread, so that charge's energies and levels include a rearrangement, which the bare defect's may lack. In HSE06's charge +4 the passivant has left the vacancy's neighbours, and bonds only to O100 and O102. The vacancy has itself moved or spread, so that charge's energies and levels include a rearrangement, which the bare defect's may lack. In HSE06's charge +2 and +1 the passivated vacancy has moved or spread, by the test that the bare one has. Such a charge's energies and levels include that rearrangement. Bare: In charge +1 the atoms ended in different forms in HSE06 and r²SCAN, so part of their difference is one of structure. With the passivant: In HSE06 these atoms have left their sites in the clean stack, by up to 2.4 Å: in charge +5 and +4, Zn23, Zn45, Zn49, Zn61, O100 and O143; in charge +3, N264, Zn49 and O100; in charge +2 and +1, N264 and O100. The energies and levels of such a charge include that rearrangement. With the passivant: In charge +5 and +1 the atoms ended in different forms in HSE06 and r²SCAN, so part of their difference is one of structure. With the passivant: In HSE06's charge +5 and +4 the stack has rebonded well beyond the defect, and an atom over 5 Å away has moved by over 1 Å. Its energy and levels include that rearrangement. With the passivant: In HSE06 the far atoms' potential fits the model of charge +5 and +4 poorly, so its correction is less sure."}]}, {"quantity": "the energy that passivation takes up, in eV, with atoms exchanged with their elements and the Fermi level at mid-gap in amorphous InGaZn₄O₇", "methods_and_checks": ["Plane-wave PAW DFT, with waves that fade out about a cutoff of 510 eV and end at 561, the one k-point (¼, ¼, ¼) and 0.01 eV of Gaussian smearing. The meta-GGA r²SCAN and the screened hybrid HSE06 each relaxed all the atoms, at a fixed lattice. The learned potential PET-MAD proposed the forms. Each defect is in its lowest held charge, and a group such as OH is whole unless a note says otherwise. A layer's band edges are calculated apart, in the same functional on a k-mesh, and lined up by the potential at its inner atoms. They are the bulk material's, and lack a thin layer's confinement, though a monolayer's are those of the lone sheet. A crystal's have r²SCAN's shift from spin–orbit coupling, which nothing else has, and a glass's lie in the tails of its bands. Against 10 measured activation energies of H₂'s reaction with dangling bonds and of the H's loss, with zero-point terms, HSE06 was 0.35 eV off on average (16% of their size). That missed our marks, but beat predicting no change between like cases. The others' mean misses were: HISS 0.36 eV (17%), r²SCAN 0.39 eV (18%). At the Si and Ge of a channel, its barriers counted from H₂ in the gas were on average 0.33 eV too low (21%), and its energies to free an H atom 0.48 eV too high (18%). Some of the measured barriers count from H₂ dissolved in the oxide, which could move that first error by 0.1 eV (6%) either way. Those are all in Si, SiGe, SiC or SiO₂, and no other material's, passivant's or step's energy was checked. r²SCAN's anharmonic X–H stretches were on average 2.6% from 12 measured ones, some of them on free surfaces. That failed our check, as it did no better between like cases than predicting no change. Against 10 measured levels of dangling bonds at Si and SiC under SiO₂, HSE06 was 0.58 eV off on average (28% of the gap). That failed our check, as it did no better between like cases than predicting no change. On Si its +1/0 levels were on average 0.31 eV too low (28%), and its 0/−1 levels 0.13 eV too high (12%). On SiC those of a C adatom over a second-layer C, which may not be the measured centre, were 2.01 eV too high (62%). Against 46 measured levels of main-group defects in bulk crystals, placed in the middle of such stacks' channels, HSE06 gave a value for 43, and was 0.13 eV off on average (7% of the gap). That missed our marks, but beat predicting no change between like cases. Against 24 measured levels of transition metals placed likewise, HSE06 was 0.18 eV off on average (13% of the gap). That passed our check. Against 9 measured levels in insulators, which are less surely assigned, HSE06 gave a value for 7, and was 0.54 eV off on average (8% of the insulator's calculated gap), mostly too low. That missed our marks, but beat predicting no change between like cases. Against 36 measured valence offsets at insulators, HSE06 was 0.73 eV off on average (36% of their size), mostly too low. That missed our marks, but beat predicting no change between like cases. HSE06's isotropic hyperfine couplings were a median of 22% from 9 measured ones. That missed our marks, but beat predicting no change between like cases."], "members": [{"member": "at a depth of 0.6 Å (O142, which was bonded to one Ga, one Hf and one Zn)", "note": "At mid-gap HSE06 has the charge +2 when bare, and +5 with the passivant. Bare: In HSE06's charge +2 and +1 the atoms that have moved or rebonded reach nearly or right across the cell, so that form may need its own periodic images. Bare: In r²SCAN charge +2 lies 1.80 eV lower, by its relaxation alone, once the defect has moved to a site nearby, which isn't counted here. Bare: In HSE06's charge +2 the stack has rebonded well beyond the defect, and an atom over 5 Å away has moved by over 1 Å. Its energy and levels include that rearrangement. With the passivant: In HSE06 these atoms have left their sites in the clean stack, by up to 2.5 Å: in charge +5 and +4, O184, O190 and O218; in charge +3, O190. The energies and levels of such a charge include that rearrangement. With the passivant: In HSE06's charge +5 and +4 the stack has rebonded well beyond the defect, and an atom over 5 Å away has moved by over 1 Å. Its energy and levels include that rearrangement. ", "HISS": 0.9}, {"member": "at a depth of 1.8 Å (O92, which was bonded to two Zn, one Ga and one In)", "note": "At mid-gap HSE06 has the charge +2 when bare, and +4 with the passivant. With the passivant: In HSE06 these atoms have left their sites in the clean stack, by up to 3.0 Å: in charge +5, +4 and +3, N264 and O117; in charge +2, O190; in charge +1, N264. The energies and levels of such a charge include that rearrangement. With the passivant: In charge −1 the atoms ended in different forms in HSE06 and r²SCAN, so part of their difference is one of structure. ", "HSE06": 1.26, "r²SCAN": 1.85}, {"member": "at a depth of 2.7 Å (O84, which was bonded to three Zn and one Ga)", "note": "At mid-gap HSE06 has the charge +2 when bare, and +5 with the passivant. Bare: In HSE06's charge +2 the atoms that have moved or rebonded reach nearly or right across the cell, so that form may need its own periodic images. In HSE06's charge +5 the passivant has left the vacancy's neighbours, and bonds only to O76 and O104. The vacancy has itself moved or spread, so that charge's energies and levels include a rearrangement, which the bare defect's may lack. In HSE06's charge +4 and +3 the passivated vacancy has moved or spread, by the test that the bare one has. Such a charge's energies and levels include that rearrangement. Bare: In HSE06's charge +2 the stack has rebonded well beyond the defect, and an atom over 5 Å away has moved by over 1 Å. Its energy and levels include that rearrangement. With the passivant: In HSE06 these atoms have left their sites in the clean stack, by up to 2.2 Å: in charge +5, O104 and O131; in charge +4 and +3, N264, O104, O117, O131 and O210; in charge +2, N264. The energies and levels of such a charge include that rearrangement. With the passivant: In charge +5 the atoms ended in different forms in HSE06 and r²SCAN, so part of their difference is one of structure. With the passivant: In HSE06's charge +5, +4, +3 and +2 the stack has rebonded well beyond the defect, and an atom over 5 Å away has moved by over 1 Å. Its energy and levels include that rearrangement. With the passivant: In HSE06 the far atoms' potential fits the model of charge +5 poorly, so its correction is less sure.", "HISS": 0.05}, {"member": "at a depth of 6.7 Å (O86, which was bonded to two Ga and one Zn)", "note": "At mid-gap HSE06 has the charge +2 when bare, and +5 with the passivant. Bare: In HSE06's charge +2 the atoms that have moved or rebonded reach nearly or right across the cell, so that form may need its own periodic images. In HSE06's charge +5 the passivant has left the vacancy's neighbours, and bonds only to O100 and O102. The vacancy has itself moved or spread, so that charge's energies and levels include a rearrangement, which the bare defect's may lack. In HSE06's charge +4 the passivant has left the vacancy's neighbours, and bonds only to O100 and O102. The vacancy has itself moved or spread, so that charge's energies and levels include a rearrangement, which the bare defect's may lack. In HSE06's charge +2 and +1 the passivated vacancy has moved or spread, by the test that the bare one has. Such a charge's energies and levels include that rearrangement. Bare: In charge +1 the atoms ended in different forms in HSE06 and r²SCAN, so part of their difference is one of structure. With the passivant: In HSE06 these atoms have left their sites in the clean stack, by up to 2.4 Å: in charge +5 and +4, Zn23, Zn45, Zn49, Zn61, O100 and O143; in charge +3, N264, Zn49 and O100; in charge +2 and +1, N264 and O100. The energies and levels of such a charge include that rearrangement. With the passivant: In charge +5 and +1 the atoms ended in different forms in HSE06 and r²SCAN, so part of their difference is one of structure. With the passivant: In HSE06's charge +5 and +4 the stack has rebonded well beyond the defect, and an atom over 5 Å away has moved by over 1 Å. Its energy and levels include that rearrangement. With the passivant: In HSE06 the far atoms' potential fits the model of charge +5 and +4 poorly, so its correction is less sure."}]}, {"quantity": "the level +5/+4 with the passivant, in eV over the valence edge of amorphous InGaZn₄O₇", "methods_and_checks": ["Plane-wave PAW DFT, with waves that fade out about a cutoff of 510 eV and end at 561, the one k-point (¼, ¼, ¼) and 0.01 eV of Gaussian smearing. The meta-GGA r²SCAN and the screened hybrid HSE06 each relaxed all the atoms, at a fixed lattice. The learned potential PET-MAD proposed the forms. Each defect is in its lowest held charge, and a group such as OH is whole unless a note says otherwise. A layer's band edges are calculated apart, in the same functional on a k-mesh, and lined up by the potential at its inner atoms. They are the bulk material's, and lack a thin layer's confinement, though a monolayer's are those of the lone sheet. A crystal's have r²SCAN's shift from spin–orbit coupling, which nothing else has, and a glass's lie in the tails of its bands. Against 10 measured activation energies of H₂'s reaction with dangling bonds and of the H's loss, with zero-point terms, HSE06 was 0.35 eV off on average (16% of their size). That missed our marks, but beat predicting no change between like cases. The others' mean misses were: HISS 0.36 eV (17%), r²SCAN 0.39 eV (18%). At the Si and Ge of a channel, its barriers counted from H₂ in the gas were on average 0.33 eV too low (21%), and its energies to free an H atom 0.48 eV too high (18%). Some of the measured barriers count from H₂ dissolved in the oxide, which could move that first error by 0.1 eV (6%) either way. Those are all in Si, SiGe, SiC or SiO₂, and no other material's, passivant's or step's energy was checked. r²SCAN's anharmonic X–H stretches were on average 2.6% from 12 measured ones, some of them on free surfaces. That failed our check, as it did no better between like cases than predicting no change. Against 10 measured levels of dangling bonds at Si and SiC under SiO₂, HSE06 was 0.58 eV off on average (28% of the gap). That failed our check, as it did no better between like cases than predicting no change. On Si its +1/0 levels were on average 0.31 eV too low (28%), and its 0/−1 levels 0.13 eV too high (12%). On SiC those of a C adatom over a second-layer C, which may not be the measured centre, were 2.01 eV too high (62%). Against 46 measured levels of main-group defects in bulk crystals, placed in the middle of such stacks' channels, HSE06 gave a value for 43, and was 0.13 eV off on average (7% of the gap). That missed our marks, but beat predicting no change between like cases. Against 24 measured levels of transition metals placed likewise, HSE06 was 0.18 eV off on average (13% of the gap). That passed our check. Against 9 measured levels in insulators, which are less surely assigned, HSE06 gave a value for 7, and was 0.54 eV off on average (8% of the insulator's calculated gap), mostly too low. That missed our marks, but beat predicting no change between like cases. Against 36 measured valence offsets at insulators, HSE06 was 0.73 eV off on average (36% of their size), mostly too low. That missed our marks, but beat predicting no change between like cases. HSE06's isotropic hyperfine couplings were a median of 22% from 9 measured ones. That missed our marks, but beat predicting no change between like cases."], "members": [{"member": "at a depth of 0.6 Å (O142, which was bonded to one Ga, one Hf and one Zn)", "note": "In HSE06 these two charges are never the lowest together. Bare: In r²SCAN charge +2 lies 1.80 eV lower, by its relaxation alone, once the defect has moved to a site nearby, which isn't counted here. Bare: In HSE06's charge +2 the stack has rebonded well beyond the defect, and an atom over 5 Å away has moved by over 1 Å. Its energy and levels include that rearrangement. With the passivant: In HSE06 these atoms have left their sites in the clean stack, by up to 2.5 Å: in charge +5 and +4, O184, O190 and O218; in charge +3, O190. The energies and levels of such a charge include that rearrangement. With the passivant: In HSE06's charge +5 and +4 the stack has rebonded well beyond the defect, and an atom over 5 Å away has moved by over 1 Å. Its energy and levels include that rearrangement. "}, {"member": "at a depth of 1.8 Å (O92, which was bonded to two Zn, one Ga and one In)", "note": "With the passivant: In HSE06 these atoms have left their sites in the clean stack, by up to 3.0 Å: in charge +5, +4 and +3, N264 and O117; in charge +2, O190; in charge +1, N264. The energies and levels of such a charge include that rearrangement. With the passivant: In charge −1 the atoms ended in different forms in HSE06 and r²SCAN, so part of their difference is one of structure. ", "TASK": 0.09, "r²SCAN": 0.05}, {"member": "at a depth of 2.7 Å (O84, which was bonded to three Zn and one Ga)", "note": "In HSE06's charge +5 the passivant has left the vacancy's neighbours, and bonds only to O76 and O104. The vacancy has itself moved or spread, so that charge's energies and levels include a rearrangement, which the bare defect's may lack. In HSE06's charge +4 and +3 the passivated vacancy has moved or spread, by the test that the bare one has. Such a charge's energies and levels include that rearrangement. Bare: In HSE06's charge +2 the stack has rebonded well beyond the defect, and an atom over 5 Å away has moved by over 1 Å. Its energy and levels include that rearrangement. With the passivant: In HSE06 these atoms have left their sites in the clean stack, by up to 2.2 Å: in charge +5, O104 and O131; in charge +4 and +3, N264, O104, O117, O131 and O210; in charge +2, N264. The energies and levels of such a charge include that rearrangement. With the passivant: In charge +5 the atoms ended in different forms in HSE06 and r²SCAN, so part of their difference is one of structure. With the passivant: In HSE06's charge +5, +4, +3 and +2 the stack has rebonded well beyond the defect, and an atom over 5 Å away has moved by over 1 Å. Its energy and levels include that rearrangement. With the passivant: In HSE06 the far atoms' potential fits the model of charge +5 poorly, so its correction is less sure.", "HSE06": 1.48, "HISS": 1.71, "TASK": 1.14, "r²SCAN": 0.61}, {"member": "at a depth of 6.7 Å (O86, which was bonded to two Ga and one Zn)", "note": "In HSE06 these two charges are never the lowest together. In HSE06's charge +5 the passivant has left the vacancy's neighbours, and bonds only to O100 and O102. The vacancy has itself moved or spread, so that charge's energies and levels include a rearrangement, which the bare defect's may lack. In HSE06's charge +4 the passivant has left the vacancy's neighbours, and bonds only to O100 and O102. The vacancy has itself moved or spread, so that charge's energies and levels include a rearrangement, which the bare defect's may lack. In HSE06's charge +2 and +1 the passivated vacancy has moved or spread, by the test that the bare one has. Such a charge's energies and levels include that rearrangement. Bare: In charge +1 the atoms ended in different forms in HSE06 and r²SCAN, so part of their difference is one of structure. With the passivant: In HSE06 these atoms have left their sites in the clean stack, by up to 2.4 Å: in charge +5 and +4, Zn23, Zn45, Zn49, Zn61, O100 and O143; in charge +3, N264, Zn49 and O100; in charge +2 and +1, N264 and O100. The energies and levels of such a charge include that rearrangement. With the passivant: In charge +5 and +1 the atoms ended in different forms in HSE06 and r²SCAN, so part of their difference is one of structure. With the passivant: In HSE06's charge +5 and +4 the stack has rebonded well beyond the defect, and an atom over 5 Å away has moved by over 1 Å. Its energy and levels include that rearrangement. With the passivant: In HSE06 the far atoms' potential fits the model of charge +5 and +4 poorly, so its correction is less sure.", "HSE06": 1.96, "HISS": 2.38, "TASK": 1.14, "r²SCAN": 0.66}]}, {"quantity": "the level +4/+3 with the passivant, in eV over the valence edge of amorphous InGaZn₄O₇", "methods_and_checks": ["Plane-wave PAW DFT, with waves that fade out about a cutoff of 510 eV and end at 561, the one k-point (¼, ¼, ¼) and 0.01 eV of Gaussian smearing. The meta-GGA r²SCAN and the screened hybrid HSE06 each relaxed all the atoms, at a fixed lattice. The learned potential PET-MAD proposed the forms. Each defect is in its lowest held charge, and a group such as OH is whole unless a note says otherwise. A layer's band edges are calculated apart, in the same functional on a k-mesh, and lined up by the potential at its inner atoms. They are the bulk material's, and lack a thin layer's confinement, though a monolayer's are those of the lone sheet. A crystal's have r²SCAN's shift from spin–orbit coupling, which nothing else has, and a glass's lie in the tails of its bands. Against 10 measured activation energies of H₂'s reaction with dangling bonds and of the H's loss, with zero-point terms, HSE06 was 0.35 eV off on average (16% of their size). That missed our marks, but beat predicting no change between like cases. The others' mean misses were: HISS 0.36 eV (17%), r²SCAN 0.39 eV (18%). At the Si and Ge of a channel, its barriers counted from H₂ in the gas were on average 0.33 eV too low (21%), and its energies to free an H atom 0.48 eV too high (18%). Some of the measured barriers count from H₂ dissolved in the oxide, which could move that first error by 0.1 eV (6%) either way. Those are all in Si, SiGe, SiC or SiO₂, and no other material's, passivant's or step's energy was checked. r²SCAN's anharmonic X–H stretches were on average 2.6% from 12 measured ones, some of them on free surfaces. That failed our check, as it did no better between like cases than predicting no change. Against 10 measured levels of dangling bonds at Si and SiC under SiO₂, HSE06 was 0.58 eV off on average (28% of the gap). That failed our check, as it did no better between like cases than predicting no change. On Si its +1/0 levels were on average 0.31 eV too low (28%), and its 0/−1 levels 0.13 eV too high (12%). On SiC those of a C adatom over a second-layer C, which may not be the measured centre, were 2.01 eV too high (62%). Against 46 measured levels of main-group defects in bulk crystals, placed in the middle of such stacks' channels, HSE06 gave a value for 43, and was 0.13 eV off on average (7% of the gap). That missed our marks, but beat predicting no change between like cases. Against 24 measured levels of transition metals placed likewise, HSE06 was 0.18 eV off on average (13% of the gap). That passed our check. Against 9 measured levels in insulators, which are less surely assigned, HSE06 gave a value for 7, and was 0.54 eV off on average (8% of the insulator's calculated gap), mostly too low. That missed our marks, but beat predicting no change between like cases. Against 36 measured valence offsets at insulators, HSE06 was 0.73 eV off on average (36% of their size), mostly too low. That missed our marks, but beat predicting no change between like cases. HSE06's isotropic hyperfine couplings were a median of 22% from 9 measured ones. That missed our marks, but beat predicting no change between like cases."], "members": [{"member": "at a depth of 0.6 Å (O142, which was bonded to one Ga, one Hf and one Zn)", "note": "In HSE06 these two charges are never the lowest together. Bare: In r²SCAN charge +2 lies 1.80 eV lower, by its relaxation alone, once the defect has moved to a site nearby, which isn't counted here. Bare: In HSE06's charge +2 the stack has rebonded well beyond the defect, and an atom over 5 Å away has moved by over 1 Å. Its energy and levels include that rearrangement. With the passivant: In HSE06 these atoms have left their sites in the clean stack, by up to 2.5 Å: in charge +5 and +4, O184, O190 and O218; in charge +3, O190. The energies and levels of such a charge include that rearrangement. With the passivant: In HSE06's charge +5 and +4 the stack has rebonded well beyond the defect, and an atom over 5 Å away has moved by over 1 Å. Its energy and levels include that rearrangement. ", "TASK": 0.2}, {"member": "at a depth of 1.8 Å (O92, which was bonded to two Zn, one Ga and one In)", "note": "With the passivant: In HSE06 these atoms have left their sites in the clean stack, by up to 3.0 Å: in charge +5, +4 and +3, N264 and O117; in charge +2, O190; in charge +1, N264. The energies and levels of such a charge include that rearrangement. With the passivant: In charge −1 the atoms ended in different forms in HSE06 and r²SCAN, so part of their difference is one of structure. ", "HSE06": 1.97, "HISS": 2.53, "TASK": 1.22}, {"member": "at a depth of 2.7 Å (O84, which was bonded to three Zn and one Ga)", "note": "In HSE06 these two charges are never the lowest together. In HSE06's charge +5 the passivant has left the vacancy's neighbours, and bonds only to O76 and O104. The vacancy has itself moved or spread, so that charge's energies and levels include a rearrangement, which the bare defect's may lack. In HSE06's charge +4 and +3 the passivated vacancy has moved or spread, by the test that the bare one has. Such a charge's energies and levels include that rearrangement. Bare: In HSE06's charge +2 the stack has rebonded well beyond the defect, and an atom over 5 Å away has moved by over 1 Å. Its energy and levels include that rearrangement. With the passivant: In HSE06 these atoms have left their sites in the clean stack, by up to 2.2 Å: in charge +5, O104 and O131; in charge +4 and +3, N264, O104, O117, O131 and O210; in charge +2, N264. The energies and levels of such a charge include that rearrangement. With the passivant: In charge +5 the atoms ended in different forms in HSE06 and r²SCAN, so part of their difference is one of structure. With the passivant: In HSE06's charge +5, +4, +3 and +2 the stack has rebonded well beyond the defect, and an atom over 5 Å away has moved by over 1 Å. Its energy and levels include that rearrangement. With the passivant: In HSE06 the far atoms' potential fits the model of charge +5 poorly, so its correction is less sure.", "HSE06": 2.13, "HISS": 2.79, "TASK": 1.12, "r²SCAN": 1.14}, {"member": "at a depth of 6.7 Å (O86, which was bonded to two Ga and one Zn)", "note": "In HSE06 these two charges are never the lowest together. In HSE06's charge +5 the passivant has left the vacancy's neighbours, and bonds only to O100 and O102. The vacancy has itself moved or spread, so that charge's energies and levels include a rearrangement, which the bare defect's may lack. In HSE06's charge +4 the passivant has left the vacancy's neighbours, and bonds only to O100 and O102. The vacancy has itself moved or spread, so that charge's energies and levels include a rearrangement, which the bare defect's may lack. In HSE06's charge +2 and +1 the passivated vacancy has moved or spread, by the test that the bare one has. Such a charge's energies and levels include that rearrangement. Bare: In charge +1 the atoms ended in different forms in HSE06 and r²SCAN, so part of their difference is one of structure. With the passivant: In HSE06 these atoms have left their sites in the clean stack, by up to 2.4 Å: in charge +5 and +4, Zn23, Zn45, Zn49, Zn61, O100 and O143; in charge +3, N264, Zn49 and O100; in charge +2 and +1, N264 and O100. The energies and levels of such a charge include that rearrangement. With the passivant: In charge +5 and +1 the atoms ended in different forms in HSE06 and r²SCAN, so part of their difference is one of structure. With the passivant: In HSE06's charge +5 and +4 the stack has rebonded well beyond the defect, and an atom over 5 Å away has moved by over 1 Å. Its energy and levels include that rearrangement. With the passivant: In HSE06 the far atoms' potential fits the model of charge +5 and +4 poorly, so its correction is less sure.", "HSE06": 3.67, "HISS": 4.37, "TASK": 2.63, "r²SCAN": 2.55}]}, {"quantity": "the level +3/+2 with the passivant, in eV over the valence edge of amorphous InGaZn₄O₇", "methods_and_checks": ["Plane-wave PAW DFT, with waves that fade out about a cutoff of 510 eV and end at 561, the one k-point (¼, ¼, ¼) and 0.01 eV of Gaussian smearing. The meta-GGA r²SCAN and the screened hybrid HSE06 each relaxed all the atoms, at a fixed lattice. The learned potential PET-MAD proposed the forms. Each defect is in its lowest held charge, and a group such as OH is whole unless a note says otherwise. A layer's band edges are calculated apart, in the same functional on a k-mesh, and lined up by the potential at its inner atoms. They are the bulk material's, and lack a thin layer's confinement, though a monolayer's are those of the lone sheet. A crystal's have r²SCAN's shift from spin–orbit coupling, which nothing else has, and a glass's lie in the tails of its bands. Against 10 measured activation energies of H₂'s reaction with dangling bonds and of the H's loss, with zero-point terms, HSE06 was 0.35 eV off on average (16% of their size). That missed our marks, but beat predicting no change between like cases. The others' mean misses were: HISS 0.36 eV (17%), r²SCAN 0.39 eV (18%). At the Si and Ge of a channel, its barriers counted from H₂ in the gas were on average 0.33 eV too low (21%), and its energies to free an H atom 0.48 eV too high (18%). Some of the measured barriers count from H₂ dissolved in the oxide, which could move that first error by 0.1 eV (6%) either way. Those are all in Si, SiGe, SiC or SiO₂, and no other material's, passivant's or step's energy was checked. r²SCAN's anharmonic X–H stretches were on average 2.6% from 12 measured ones, some of them on free surfaces. That failed our check, as it did no better between like cases than predicting no change. Against 10 measured levels of dangling bonds at Si and SiC under SiO₂, HSE06 was 0.58 eV off on average (28% of the gap). That failed our check, as it did no better between like cases than predicting no change. On Si its +1/0 levels were on average 0.31 eV too low (28%), and its 0/−1 levels 0.13 eV too high (12%). On SiC those of a C adatom over a second-layer C, which may not be the measured centre, were 2.01 eV too high (62%). Against 46 measured levels of main-group defects in bulk crystals, placed in the middle of such stacks' channels, HSE06 gave a value for 43, and was 0.13 eV off on average (7% of the gap). That missed our marks, but beat predicting no change between like cases. Against 24 measured levels of transition metals placed likewise, HSE06 was 0.18 eV off on average (13% of the gap). That passed our check. Against 9 measured levels in insulators, which are less surely assigned, HSE06 gave a value for 7, and was 0.54 eV off on average (8% of the insulator's calculated gap), mostly too low. That missed our marks, but beat predicting no change between like cases. Against 36 measured valence offsets at insulators, HSE06 was 0.73 eV off on average (36% of their size), mostly too low. That missed our marks, but beat predicting no change between like cases. HSE06's isotropic hyperfine couplings were a median of 22% from 9 measured ones. That missed our marks, but beat predicting no change between like cases."], "members": [{"member": "at a depth of 0.6 Å (O142, which was bonded to one Ga, one Hf and one Zn)", "note": "In HSE06 these two charges are never the lowest together. Bare: In r²SCAN charge +2 lies 1.80 eV lower, by its relaxation alone, once the defect has moved to a site nearby, which isn't counted here. Bare: In HSE06's charge +2 the stack has rebonded well beyond the defect, and an atom over 5 Å away has moved by over 1 Å. Its energy and levels include that rearrangement. With the passivant: In HSE06 these atoms have left their sites in the clean stack, by up to 2.5 Å: in charge +5 and +4, O184, O190 and O218; in charge +3, O190. The energies and levels of such a charge include that rearrangement. With the passivant: In HSE06's charge +5 and +4 the stack has rebonded well beyond the defect, and an atom over 5 Å away has moved by over 1 Å. Its energy and levels include that rearrangement. ", "HSE06": 2.23, "HISS": 2.69, "TASK": 1.1, "r²SCAN": 1.2}, {"member": "at a depth of 1.8 Å (O92, which was bonded to two Zn, one Ga and one In)", "note": "In HSE06 these two charges are never the lowest together. With the passivant: In HSE06 these atoms have left their sites in the clean stack, by up to 3.0 Å: in charge +5, +4 and +3, N264 and O117; in charge +2, O190; in charge +1, N264. The energies and levels of such a charge include that rearrangement. With the passivant: In charge −1 the atoms ended in different forms in HSE06 and r²SCAN, so part of their difference is one of structure. ", "HSE06": 2.29, "HISS": 2.81, "TASK": 1.28, "r²SCAN": 1.26}, {"member": "at a depth of 2.7 Å (O84, which was bonded to three Zn and one Ga)", "note": "In HSE06 these two charges are never the lowest together. In HSE06's charge +5 the passivant has left the vacancy's neighbours, and bonds only to O76 and O104. The vacancy has itself moved or spread, so that charge's energies and levels include a rearrangement, which the bare defect's may lack. In HSE06's charge +4 and +3 the passivated vacancy has moved or spread, by the test that the bare one has. Such a charge's energies and levels include that rearrangement. Bare: In HSE06's charge +2 the stack has rebonded well beyond the defect, and an atom over 5 Å away has moved by over 1 Å. Its energy and levels include that rearrangement. With the passivant: In HSE06 these atoms have left their sites in the clean stack, by up to 2.2 Å: in charge +5, O104 and O131; in charge +4 and +3, N264, O104, O117, O131 and O210; in charge +2, N264. The energies and levels of such a charge include that rearrangement. With the passivant: In charge +5 the atoms ended in different forms in HSE06 and r²SCAN, so part of their difference is one of structure. With the passivant: In HSE06's charge +5, +4, +3 and +2 the stack has rebonded well beyond the defect, and an atom over 5 Å away has moved by over 1 Å. Its energy and levels include that rearrangement. With the passivant: In HSE06 the far atoms' potential fits the model of charge +5 poorly, so its correction is less sure.", "HSE06": 2.52, "HISS": 3.25, "TASK": 1.1, "r²SCAN": 1.39}, {"member": "at a depth of 6.7 Å (O86, which was bonded to two Ga and one Zn)", "note": "In HSE06 these two charges are never the lowest together. In HSE06's charge +5 the passivant has left the vacancy's neighbours, and bonds only to O100 and O102. The vacancy has itself moved or spread, so that charge's energies and levels include a rearrangement, which the bare defect's may lack. In HSE06's charge +4 the passivant has left the vacancy's neighbours, and bonds only to O100 and O102. The vacancy has itself moved or spread, so that charge's energies and levels include a rearrangement, which the bare defect's may lack. In HSE06's charge +2 and +1 the passivated vacancy has moved or spread, by the test that the bare one has. Such a charge's energies and levels include that rearrangement. Bare: In charge +1 the atoms ended in different forms in HSE06 and r²SCAN, so part of their difference is one of structure. With the passivant: In HSE06 these atoms have left their sites in the clean stack, by up to 2.4 Å: in charge +5 and +4, Zn23, Zn45, Zn49, Zn61, O100 and O143; in charge +3, N264, Zn49 and O100; in charge +2 and +1, N264 and O100. The energies and levels of such a charge include that rearrangement. With the passivant: In charge +5 and +1 the atoms ended in different forms in HSE06 and r²SCAN, so part of their difference is one of structure. With the passivant: In HSE06's charge +5 and +4 the stack has rebonded well beyond the defect, and an atom over 5 Å away has moved by over 1 Å. Its energy and levels include that rearrangement. With the passivant: In HSE06 the far atoms' potential fits the model of charge +5 and +4 poorly, so its correction is less sure.", "HSE06": 1.05, "HISS": 1.56, "TASK": 0.31, "r²SCAN": 0.17}], "agreement": {"margin": 0.05, "HISS against HSE06": {"on_each_member's_sign": {"agree": 4, "disagree": 0}, "on_each_pair's_order": {"agree": 6, "disagree": 0}, "mean_difference": 0.555, "mean_absolute_difference_as_percent_of_the_mean_size": 27.4, "mean_absolute_difference_in_changes_between_members_as_percent_of_their_mean_size": 18.3}, "TASK against HSE06": {"on_each_member's_sign": {"agree": 4, "disagree": 0}, "on_each_pair's_order": {"agree": 4, "disagree": 1, "too_close_to_tell": 1}, "mean_difference": -1.07, "mean_absolute_difference_as_percent_of_the_mean_size": 53.2, "mean_absolute_difference_in_changes_between_members_as_percent_of_their_mean_size": 48.3}, "r²SCAN against HSE06": {"on_each_member's_sign": {"agree": 4, "disagree": 0}, "on_each_pair's_order": {"agree": 6, "disagree": 0}, "mean_difference": -1.02, "mean_absolute_difference_as_percent_of_the_mean_size": 50.3, "mean_absolute_difference_in_changes_between_members_as_percent_of_their_mean_size": 16.8}}}, {"quantity": "the level +3/0 with the passivant, in eV over the valence edge of amorphous InGaZn₄O₇", "methods_and_checks": ["Plane-wave PAW DFT, with waves that fade out about a cutoff of 510 eV and end at 561, the one k-point (¼, ¼, ¼) and 0.01 eV of Gaussian smearing. The meta-GGA r²SCAN and the screened hybrid HSE06 each relaxed all the atoms, at a fixed lattice. The learned potential PET-MAD proposed the forms. Each defect is in its lowest held charge, and a group such as OH is whole unless a note says otherwise. A layer's band edges are calculated apart, in the same functional on a k-mesh, and lined up by the potential at its inner atoms. They are the bulk material's, and lack a thin layer's confinement, though a monolayer's are those of the lone sheet. A crystal's have r²SCAN's shift from spin–orbit coupling, which nothing else has, and a glass's lie in the tails of its bands. Against 10 measured activation energies of H₂'s reaction with dangling bonds and of the H's loss, with zero-point terms, HSE06 was 0.35 eV off on average (16% of their size). That missed our marks, but beat predicting no change between like cases. The others' mean misses were: HISS 0.36 eV (17%), r²SCAN 0.39 eV (18%). At the Si and Ge of a channel, its barriers counted from H₂ in the gas were on average 0.33 eV too low (21%), and its energies to free an H atom 0.48 eV too high (18%). Some of the measured barriers count from H₂ dissolved in the oxide, which could move that first error by 0.1 eV (6%) either way. Those are all in Si, SiGe, SiC or SiO₂, and no other material's, passivant's or step's energy was checked. r²SCAN's anharmonic X–H stretches were on average 2.6% from 12 measured ones, some of them on free surfaces. That failed our check, as it did no better between like cases than predicting no change. Against 10 measured levels of dangling bonds at Si and SiC under SiO₂, HSE06 was 0.58 eV off on average (28% of the gap). That failed our check, as it did no better between like cases than predicting no change. On Si its +1/0 levels were on average 0.31 eV too low (28%), and its 0/−1 levels 0.13 eV too high (12%). On SiC those of a C adatom over a second-layer C, which may not be the measured centre, were 2.01 eV too high (62%). Against 46 measured levels of main-group defects in bulk crystals, placed in the middle of such stacks' channels, HSE06 gave a value for 43, and was 0.13 eV off on average (7% of the gap). That missed our marks, but beat predicting no change between like cases. Against 24 measured levels of transition metals placed likewise, HSE06 was 0.18 eV off on average (13% of the gap). That passed our check. Against 9 measured levels in insulators, which are less surely assigned, HSE06 gave a value for 7, and was 0.54 eV off on average (8% of the insulator's calculated gap), mostly too low. That missed our marks, but beat predicting no change between like cases. Against 36 measured valence offsets at insulators, HSE06 was 0.73 eV off on average (36% of their size), mostly too low. That missed our marks, but beat predicting no change between like cases. HSE06's isotropic hyperfine couplings were a median of 22% from 9 measured ones. That missed our marks, but beat predicting no change between like cases."], "members": [{"member": "at a depth of 0.6 Å (O142, which was bonded to one Ga, one Hf and one Zn)", "note": "Bare: In r²SCAN charge +2 lies 1.80 eV lower, by its relaxation alone, once the defect has moved to a site nearby, which isn't counted here. Bare: In HSE06's charge +2 the stack has rebonded well beyond the defect, and an atom over 5 Å away has moved by over 1 Å. Its energy and levels include that rearrangement. With the passivant: In HSE06 these atoms have left their sites in the clean stack, by up to 2.5 Å: in charge +5 and +4, O184, O190 and O218; in charge +3, O190. The energies and levels of such a charge include that rearrangement. With the passivant: In HSE06's charge +5 and +4 the stack has rebonded well beyond the defect, and an atom over 5 Å away has moved by over 1 Å. Its energy and levels include that rearrangement. ", "HSE06": 1.84, "HISS": 2.34, "TASK": 0.71, "r²SCAN": 0.83}, {"member": "at a depth of 1.8 Å (O92, which was bonded to two Zn, one Ga and one In)", "note": "With the passivant: In HSE06 these atoms have left their sites in the clean stack, by up to 3.0 Å: in charge +5, +4 and +3, N264 and O117; in charge +2, O190; in charge +1, N264. The energies and levels of such a charge include that rearrangement. With the passivant: In charge −1 the atoms ended in different forms in HSE06 and r²SCAN, so part of their difference is one of structure. ", "HSE06": 2.19, "HISS": 2.72, "TASK": 1.09, "r²SCAN": 1.17}], "agreement": {"margin": 0.05, "HISS against HSE06": {"on_each_member's_sign": {"agree": 2, "disagree": 0}, "on_each_pair's_order": {"agree": 1, "disagree": 0}, "mean_difference": 0.515, "mean_absolute_difference_as_percent_of_the_mean_size": 25.6, "mean_absolute_difference_in_changes_between_members_as_percent_of_their_mean_size": 8.6}, "TASK against HSE06": {"on_each_member's_sign": {"agree": 2, "disagree": 0}, "on_each_pair's_order": {"agree": 1, "disagree": 0}, "mean_difference": -1.11, "mean_absolute_difference_as_percent_of_the_mean_size": 55.3, "mean_absolute_difference_in_changes_between_members_as_percent_of_their_mean_size": 8.6}, "r²SCAN against HSE06": {"on_each_member's_sign": {"agree": 2, "disagree": 0}, "on_each_pair's_order": {"agree": 1, "disagree": 0}, "mean_difference": -1.02, "mean_absolute_difference_as_percent_of_the_mean_size": 50.4}}}, {"quantity": "the level +2/+1 with the passivant, in eV over the valence edge of amorphous InGaZn₄O₇", "methods_and_checks": ["Plane-wave PAW DFT, with waves that fade out about a cutoff of 510 eV and end at 561, the one k-point (¼, ¼, ¼) and 0.01 eV of Gaussian smearing. The meta-GGA r²SCAN and the screened hybrid HSE06 each relaxed all the atoms, at a fixed lattice. The learned potential PET-MAD proposed the forms. Each defect is in its lowest held charge, and a group such as OH is whole unless a note says otherwise. A layer's band edges are calculated apart, in the same functional on a k-mesh, and lined up by the potential at its inner atoms. They are the bulk material's, and lack a thin layer's confinement, though a monolayer's are those of the lone sheet. A crystal's have r²SCAN's shift from spin–orbit coupling, which nothing else has, and a glass's lie in the tails of its bands. Against 10 measured activation energies of H₂'s reaction with dangling bonds and of the H's loss, with zero-point terms, HSE06 was 0.35 eV off on average (16% of their size). That missed our marks, but beat predicting no change between like cases. The others' mean misses were: HISS 0.36 eV (17%), r²SCAN 0.39 eV (18%). At the Si and Ge of a channel, its barriers counted from H₂ in the gas were on average 0.33 eV too low (21%), and its energies to free an H atom 0.48 eV too high (18%). Some of the measured barriers count from H₂ dissolved in the oxide, which could move that first error by 0.1 eV (6%) either way. Those are all in Si, SiGe, SiC or SiO₂, and no other material's, passivant's or step's energy was checked. r²SCAN's anharmonic X–H stretches were on average 2.6% from 12 measured ones, some of them on free surfaces. That failed our check, as it did no better between like cases than predicting no change. Against 10 measured levels of dangling bonds at Si and SiC under SiO₂, HSE06 was 0.58 eV off on average (28% of the gap). That failed our check, as it did no better between like cases than predicting no change. On Si its +1/0 levels were on average 0.31 eV too low (28%), and its 0/−1 levels 0.13 eV too high (12%). On SiC those of a C adatom over a second-layer C, which may not be the measured centre, were 2.01 eV too high (62%). Against 46 measured levels of main-group defects in bulk crystals, placed in the middle of such stacks' channels, HSE06 gave a value for 43, and was 0.13 eV off on average (7% of the gap). That missed our marks, but beat predicting no change between like cases. Against 24 measured levels of transition metals placed likewise, HSE06 was 0.18 eV off on average (13% of the gap). That passed our check. Against 9 measured levels in insulators, which are less surely assigned, HSE06 gave a value for 7, and was 0.54 eV off on average (8% of the insulator's calculated gap), mostly too low. That missed our marks, but beat predicting no change between like cases. Against 36 measured valence offsets at insulators, HSE06 was 0.73 eV off on average (36% of their size), mostly too low. That missed our marks, but beat predicting no change between like cases. HSE06's isotropic hyperfine couplings were a median of 22% from 9 measured ones. That missed our marks, but beat predicting no change between like cases."], "members": [{"member": "at a depth of 0.6 Å (O142, which was bonded to one Ga, one Hf and one Zn)", "note": "In HSE06 these two charges are never the lowest together. Bare: In r²SCAN charge +2 lies 1.80 eV lower, by its relaxation alone, once the defect has moved to a site nearby, which isn't counted here. Bare: In HSE06's charge +2 the stack has rebonded well beyond the defect, and an atom over 5 Å away has moved by over 1 Å. Its energy and levels include that rearrangement. With the passivant: In HSE06 these atoms have left their sites in the clean stack, by up to 2.5 Å: in charge +5 and +4, O184, O190 and O218; in charge +3, O190. The energies and levels of such a charge include that rearrangement. With the passivant: In HSE06's charge +5 and +4 the stack has rebonded well beyond the defect, and an atom over 5 Å away has moved by over 1 Å. Its energy and levels include that rearrangement. ", "HSE06": 1.53, "HISS": 2.21, "TASK": 0.45, "r²SCAN": 0.63}, {"member": "at a depth of 1.8 Å (O92, which was bonded to two Zn, one Ga and one In)", "note": "In HSE06 these two charges are never the lowest together. With the passivant: In HSE06 these atoms have left their sites in the clean stack, by up to 3.0 Å: in charge +5, +4 and +3, N264 and O117; in charge +2, O190; in charge +1, N264. The energies and levels of such a charge include that rearrangement. With the passivant: In charge −1 the atoms ended in different forms in HSE06 and r²SCAN, so part of their difference is one of structure. ", "HSE06": 1.99, "HISS": 2.52, "TASK": 1.25, "r²SCAN": 1.11}, {"member": "at a depth of 2.7 Å (O84, which was bonded to three Zn and one Ga)", "note": "In HSE06 these two charges are never the lowest together. In HSE06's charge +5 the passivant has left the vacancy's neighbours, and bonds only to O76 and O104. The vacancy has itself moved or spread, so that charge's energies and levels include a rearrangement, which the bare defect's may lack. In HSE06's charge +4 and +3 the passivated vacancy has moved or spread, by the test that the bare one has. Such a charge's energies and levels include that rearrangement. Bare: In HSE06's charge +2 the stack has rebonded well beyond the defect, and an atom over 5 Å away has moved by over 1 Å. Its energy and levels include that rearrangement. With the passivant: In HSE06 these atoms have left their sites in the clean stack, by up to 2.2 Å: in charge +5, O104 and O131; in charge +4 and +3, N264, O104, O117, O131 and O210; in charge +2, N264. The energies and levels of such a charge include that rearrangement. With the passivant: In charge +5 the atoms ended in different forms in HSE06 and r²SCAN, so part of their difference is one of structure. With the passivant: In HSE06's charge +5, +4, +3 and +2 the stack has rebonded well beyond the defect, and an atom over 5 Å away has moved by over 1 Å. Its energy and levels include that rearrangement. With the passivant: In HSE06 the far atoms' potential fits the model of charge +5 poorly, so its correction is less sure."}, {"member": "at a depth of 6.7 Å (O86, which was bonded to two Ga and one Zn)", "note": "In HSE06 these two charges are never the lowest together. In HSE06's charge +5 the passivant has left the vacancy's neighbours, and bonds only to O100 and O102. The vacancy has itself moved or spread, so that charge's energies and levels include a rearrangement, which the bare defect's may lack. In HSE06's charge +4 the passivant has left the vacancy's neighbours, and bonds only to O100 and O102. The vacancy has itself moved or spread, so that charge's energies and levels include a rearrangement, which the bare defect's may lack. In HSE06's charge +2 and +1 the passivated vacancy has moved or spread, by the test that the bare one has. Such a charge's energies and levels include that rearrangement. Bare: In charge +1 the atoms ended in different forms in HSE06 and r²SCAN, so part of their difference is one of structure. With the passivant: In HSE06 these atoms have left their sites in the clean stack, by up to 2.4 Å: in charge +5 and +4, Zn23, Zn45, Zn49, Zn61, O100 and O143; in charge +3, N264, Zn49 and O100; in charge +2 and +1, N264 and O100. The energies and levels of such a charge include that rearrangement. With the passivant: In charge +5 and +1 the atoms ended in different forms in HSE06 and r²SCAN, so part of their difference is one of structure. With the passivant: In HSE06's charge +5 and +4 the stack has rebonded well beyond the defect, and an atom over 5 Å away has moved by over 1 Å. Its energy and levels include that rearrangement. With the passivant: In HSE06 the far atoms' potential fits the model of charge +5 and +4 poorly, so its correction is less sure.", "HISS": 2.09, "TASK": 0.62, "r²SCAN": 0.65}]}, {"quantity": "the level +1/0 with the passivant, in eV over the valence edge of amorphous InGaZn₄O₇", "methods_and_checks": ["Plane-wave PAW DFT, with waves that fade out about a cutoff of 510 eV and end at 561, the one k-point (¼, ¼, ¼) and 0.01 eV of Gaussian smearing. The meta-GGA r²SCAN and the screened hybrid HSE06 each relaxed all the atoms, at a fixed lattice. The learned potential PET-MAD proposed the forms. Each defect is in its lowest held charge, and a group such as OH is whole unless a note says otherwise. A layer's band edges are calculated apart, in the same functional on a k-mesh, and lined up by the potential at its inner atoms. They are the bulk material's, and lack a thin layer's confinement, though a monolayer's are those of the lone sheet. A crystal's have r²SCAN's shift from spin–orbit coupling, which nothing else has, and a glass's lie in the tails of its bands. Against 10 measured activation energies of H₂'s reaction with dangling bonds and of the H's loss, with zero-point terms, HSE06 was 0.35 eV off on average (16% of their size). That missed our marks, but beat predicting no change between like cases. The others' mean misses were: HISS 0.36 eV (17%), r²SCAN 0.39 eV (18%). At the Si and Ge of a channel, its barriers counted from H₂ in the gas were on average 0.33 eV too low (21%), and its energies to free an H atom 0.48 eV too high (18%). Some of the measured barriers count from H₂ dissolved in the oxide, which could move that first error by 0.1 eV (6%) either way. Those are all in Si, SiGe, SiC or SiO₂, and no other material's, passivant's or step's energy was checked. r²SCAN's anharmonic X–H stretches were on average 2.6% from 12 measured ones, some of them on free surfaces. That failed our check, as it did no better between like cases than predicting no change. Against 10 measured levels of dangling bonds at Si and SiC under SiO₂, HSE06 was 0.58 eV off on average (28% of the gap). That failed our check, as it did no better between like cases than predicting no change. On Si its +1/0 levels were on average 0.31 eV too low (28%), and its 0/−1 levels 0.13 eV too high (12%). On SiC those of a C adatom over a second-layer C, which may not be the measured centre, were 2.01 eV too high (62%). Against 46 measured levels of main-group defects in bulk crystals, placed in the middle of such stacks' channels, HSE06 gave a value for 43, and was 0.13 eV off on average (7% of the gap). That missed our marks, but beat predicting no change between like cases. Against 24 measured levels of transition metals placed likewise, HSE06 was 0.18 eV off on average (13% of the gap). That passed our check. Against 9 measured levels in insulators, which are less surely assigned, HSE06 gave a value for 7, and was 0.54 eV off on average (8% of the insulator's calculated gap), mostly too low. That missed our marks, but beat predicting no change between like cases. Against 36 measured valence offsets at insulators, HSE06 was 0.73 eV off on average (36% of their size), mostly too low. That missed our marks, but beat predicting no change between like cases. HSE06's isotropic hyperfine couplings were a median of 22% from 9 measured ones. That missed our marks, but beat predicting no change between like cases."], "members": [{"member": "at a depth of 0.6 Å (O142, which was bonded to one Ga, one Hf and one Zn)", "note": "In HSE06 these two charges are never the lowest together. Bare: In r²SCAN charge +2 lies 1.80 eV lower, by its relaxation alone, once the defect has moved to a site nearby, which isn't counted here. Bare: In HSE06's charge +2 the stack has rebonded well beyond the defect, and an atom over 5 Å away has moved by over 1 Å. Its energy and levels include that rearrangement. With the passivant: In HSE06 these atoms have left their sites in the clean stack, by up to 2.5 Å: in charge +5 and +4, O184, O190 and O218; in charge +3, O190. The energies and levels of such a charge include that rearrangement. With the passivant: In HSE06's charge +5 and +4 the stack has rebonded well beyond the defect, and an atom over 5 Å away has moved by over 1 Å. Its energy and levels include that rearrangement. ", "HSE06": 1.76, "HISS": 2.11, "TASK": 0.56, "r²SCAN": 0.67}, {"member": "at a depth of 1.8 Å (O92, which was bonded to two Zn, one Ga and one In)", "note": "In HSE06 these two charges are never the lowest together. With the passivant: In HSE06 these atoms have left their sites in the clean stack, by up to 3.0 Å: in charge +5, +4 and +3, N264 and O117; in charge +2, O190; in charge +1, N264. The energies and levels of such a charge include that rearrangement. With the passivant: In charge −1 the atoms ended in different forms in HSE06 and r²SCAN, so part of their difference is one of structure. ", "HSE06": 2.29, "HISS": 2.83, "TASK": 0.75, "r²SCAN": 1.12}, {"member": "at a depth of 2.7 Å (O84, which was bonded to three Zn and one Ga)", "note": "In HSE06 these two charges are never the lowest together. In HSE06's charge +5 the passivant has left the vacancy's neighbours, and bonds only to O76 and O104. The vacancy has itself moved or spread, so that charge's energies and levels include a rearrangement, which the bare defect's may lack. In HSE06's charge +4 and +3 the passivated vacancy has moved or spread, by the test that the bare one has. Such a charge's energies and levels include that rearrangement. Bare: In HSE06's charge +2 the stack has rebonded well beyond the defect, and an atom over 5 Å away has moved by over 1 Å. Its energy and levels include that rearrangement. With the passivant: In HSE06 these atoms have left their sites in the clean stack, by up to 2.2 Å: in charge +5, O104 and O131; in charge +4 and +3, N264, O104, O117, O131 and O210; in charge +2, N264. The energies and levels of such a charge include that rearrangement. With the passivant: In charge +5 the atoms ended in different forms in HSE06 and r²SCAN, so part of their difference is one of structure. With the passivant: In HSE06's charge +5, +4, +3 and +2 the stack has rebonded well beyond the defect, and an atom over 5 Å away has moved by over 1 Å. Its energy and levels include that rearrangement. With the passivant: In HSE06 the far atoms' potential fits the model of charge +5 poorly, so its correction is less sure.", "HSE06": 1.51, "HISS": 1.81, "TASK": 0.44, "r²SCAN": 0.47}, {"member": "at a depth of 6.7 Å (O86, which was bonded to two Ga and one Zn)", "note": "In HSE06 these two charges are never the lowest together. In HSE06's charge +5 the passivant has left the vacancy's neighbours, and bonds only to O100 and O102. The vacancy has itself moved or spread, so that charge's energies and levels include a rearrangement, which the bare defect's may lack. In HSE06's charge +4 the passivant has left the vacancy's neighbours, and bonds only to O100 and O102. The vacancy has itself moved or spread, so that charge's energies and levels include a rearrangement, which the bare defect's may lack. In HSE06's charge +2 and +1 the passivated vacancy has moved or spread, by the test that the bare one has. Such a charge's energies and levels include that rearrangement. Bare: In charge +1 the atoms ended in different forms in HSE06 and r²SCAN, so part of their difference is one of structure. With the passivant: In HSE06 these atoms have left their sites in the clean stack, by up to 2.4 Å: in charge +5 and +4, Zn23, Zn45, Zn49, Zn61, O100 and O143; in charge +3, N264, Zn49 and O100; in charge +2 and +1, N264 and O100. The energies and levels of such a charge include that rearrangement. With the passivant: In charge +5 and +1 the atoms ended in different forms in HSE06 and r²SCAN, so part of their difference is one of structure. With the passivant: In HSE06's charge +5 and +4 the stack has rebonded well beyond the defect, and an atom over 5 Å away has moved by over 1 Å. Its energy and levels include that rearrangement. With the passivant: In HSE06 the far atoms' potential fits the model of charge +5 and +4 poorly, so its correction is less sure.", "HSE06": 1.75, "HISS": 2.07, "TASK": 0.67, "r²SCAN": 0.62}], "agreement": {"margin": 0.05, "HISS against HSE06": {"on_each_member's_sign": {"agree": 4, "disagree": 0}, "on_each_pair's_order": {"agree": 5, "disagree": 0, "too_close_to_tell": 1}, "mean_difference": 0.377, "mean_absolute_difference_as_percent_of_the_mean_size": 20.7, "mean_absolute_difference_in_changes_between_members_as_percent_of_their_mean_size": 31.9}, "TASK against HSE06": {"on_each_member's_sign": {"agree": 4, "disagree": 0}, "on_each_pair's_order": {"agree": 5, "disagree": 0, "too_close_to_tell": 1}, "mean_difference": -1.22, "mean_absolute_difference_as_percent_of_the_mean_size": 66.9, "mean_absolute_difference_in_changes_between_members_as_percent_of_their_mean_size": 65.1}, "r²SCAN against HSE06": {"on_each_member's_sign": {"agree": 4, "disagree": 0}, "on_each_pair's_order": {"agree": 5, "disagree": 0, "too_close_to_tell": 1}, "mean_difference": -1.11, "mean_absolute_difference_as_percent_of_the_mean_size": 60.6, "mean_absolute_difference_in_changes_between_members_as_percent_of_their_mean_size": 18.3}}}, {"quantity": "the level 0/−1 with the passivant, in eV over the valence edge of amorphous InGaZn₄O₇", "methods_and_checks": ["Plane-wave PAW DFT, with waves that fade out about a cutoff of 510 eV and end at 561, the one k-point (¼, ¼, ¼) and 0.01 eV of Gaussian smearing. The meta-GGA r²SCAN and the screened hybrid HSE06 each relaxed all the atoms, at a fixed lattice. The learned potential PET-MAD proposed the forms. Each defect is in its lowest held charge, and a group such as OH is whole unless a note says otherwise. A layer's band edges are calculated apart, in the same functional on a k-mesh, and lined up by the potential at its inner atoms. They are the bulk material's, and lack a thin layer's confinement, though a monolayer's are those of the lone sheet. A crystal's have r²SCAN's shift from spin–orbit coupling, which nothing else has, and a glass's lie in the tails of its bands. Against 10 measured activation energies of H₂'s reaction with dangling bonds and of the H's loss, with zero-point terms, HSE06 was 0.35 eV off on average (16% of their size). That missed our marks, but beat predicting no change between like cases. The others' mean misses were: HISS 0.36 eV (17%), r²SCAN 0.39 eV (18%). At the Si and Ge of a channel, its barriers counted from H₂ in the gas were on average 0.33 eV too low (21%), and its energies to free an H atom 0.48 eV too high (18%). Some of the measured barriers count from H₂ dissolved in the oxide, which could move that first error by 0.1 eV (6%) either way. Those are all in Si, SiGe, SiC or SiO₂, and no other material's, passivant's or step's energy was checked. r²SCAN's anharmonic X–H stretches were on average 2.6% from 12 measured ones, some of them on free surfaces. That failed our check, as it did no better between like cases than predicting no change. Against 10 measured levels of dangling bonds at Si and SiC under SiO₂, HSE06 was 0.58 eV off on average (28% of the gap). That failed our check, as it did no better between like cases than predicting no change. On Si its +1/0 levels were on average 0.31 eV too low (28%), and its 0/−1 levels 0.13 eV too high (12%). On SiC those of a C adatom over a second-layer C, which may not be the measured centre, were 2.01 eV too high (62%). Against 46 measured levels of main-group defects in bulk crystals, placed in the middle of such stacks' channels, HSE06 gave a value for 43, and was 0.13 eV off on average (7% of the gap). That missed our marks, but beat predicting no change between like cases. Against 24 measured levels of transition metals placed likewise, HSE06 was 0.18 eV off on average (13% of the gap). That passed our check. Against 9 measured levels in insulators, which are less surely assigned, HSE06 gave a value for 7, and was 0.54 eV off on average (8% of the insulator's calculated gap), mostly too low. That missed our marks, but beat predicting no change between like cases. Against 36 measured valence offsets at insulators, HSE06 was 0.73 eV off on average (36% of their size), mostly too low. That missed our marks, but beat predicting no change between like cases. HSE06's isotropic hyperfine couplings were a median of 22% from 9 measured ones. That missed our marks, but beat predicting no change between like cases."], "members": [{"member": "at a depth of 0.6 Å (O142, which was bonded to one Ga, one Hf and one Zn)", "note": "In HSE06 these two charges are never the lowest together. Bare: In r²SCAN charge +2 lies 1.80 eV lower, by its relaxation alone, once the defect has moved to a site nearby, which isn't counted here. Bare: In HSE06's charge +2 the stack has rebonded well beyond the defect, and an atom over 5 Å away has moved by over 1 Å. Its energy and levels include that rearrangement. With the passivant: In HSE06 these atoms have left their sites in the clean stack, by up to 2.5 Å: in charge +5 and +4, O184, O190 and O218; in charge +3, O190. The energies and levels of such a charge include that rearrangement. With the passivant: In HSE06's charge +5 and +4 the stack has rebonded well beyond the defect, and an atom over 5 Å away has moved by over 1 Å. Its energy and levels include that rearrangement. ", "HSE06": 1.68, "HISS": 2.31, "TASK": 0.92, "r²SCAN": 0.92}, {"member": "at a depth of 1.8 Å (O92, which was bonded to two Zn, one Ga and one In)", "note": "In HSE06 these two charges are never the lowest together. With the passivant: In HSE06 these atoms have left their sites in the clean stack, by up to 3.0 Å: in charge +5, +4 and +3, N264 and O117; in charge +2, O190; in charge +1, N264. The energies and levels of such a charge include that rearrangement. With the passivant: In charge −1 the atoms ended in different forms in HSE06 and r²SCAN, so part of their difference is one of structure. ", "HSE06": 2.07, "HISS": 2.77, "TASK": 1.25, "r²SCAN": 1.22}, {"member": "at a depth of 2.7 Å (O84, which was bonded to three Zn and one Ga)", "note": "In HSE06 these two charges are never the lowest together. In HSE06's charge +5 the passivant has left the vacancy's neighbours, and bonds only to O76 and O104. The vacancy has itself moved or spread, so that charge's energies and levels include a rearrangement, which the bare defect's may lack. In HSE06's charge +4 and +3 the passivated vacancy has moved or spread, by the test that the bare one has. Such a charge's energies and levels include that rearrangement. Bare: In HSE06's charge +2 the stack has rebonded well beyond the defect, and an atom over 5 Å away has moved by over 1 Å. Its energy and levels include that rearrangement. With the passivant: In HSE06 these atoms have left their sites in the clean stack, by up to 2.2 Å: in charge +5, O104 and O131; in charge +4 and +3, N264, O104, O117, O131 and O210; in charge +2, N264. The energies and levels of such a charge include that rearrangement. With the passivant: In charge +5 the atoms ended in different forms in HSE06 and r²SCAN, so part of their difference is one of structure. With the passivant: In HSE06's charge +5, +4, +3 and +2 the stack has rebonded well beyond the defect, and an atom over 5 Å away has moved by over 1 Å. Its energy and levels include that rearrangement. With the passivant: In HSE06 the far atoms' potential fits the model of charge +5 poorly, so its correction is less sure.", "HSE06": 1.97, "HISS": 2.62, "TASK": 1.15, "r²SCAN": 1.19}, {"member": "at a depth of 6.7 Å (O86, which was bonded to two Ga and one Zn)", "note": "In HSE06 these two charges are never the lowest together. In HSE06's charge +5 the passivant has left the vacancy's neighbours, and bonds only to O100 and O102. The vacancy has itself moved or spread, so that charge's energies and levels include a rearrangement, which the bare defect's may lack. In HSE06's charge +4 the passivant has left the vacancy's neighbours, and bonds only to O100 and O102. The vacancy has itself moved or spread, so that charge's energies and levels include a rearrangement, which the bare defect's may lack. In HSE06's charge +2 and +1 the passivated vacancy has moved or spread, by the test that the bare one has. Such a charge's energies and levels include that rearrangement. Bare: In charge +1 the atoms ended in different forms in HSE06 and r²SCAN, so part of their difference is one of structure. With the passivant: In HSE06 these atoms have left their sites in the clean stack, by up to 2.4 Å: in charge +5 and +4, Zn23, Zn45, Zn49, Zn61, O100 and O143; in charge +3, N264, Zn49 and O100; in charge +2 and +1, N264 and O100. The energies and levels of such a charge include that rearrangement. With the passivant: In charge +5 and +1 the atoms ended in different forms in HSE06 and r²SCAN, so part of their difference is one of structure. With the passivant: In HSE06's charge +5 and +4 the stack has rebonded well beyond the defect, and an atom over 5 Å away has moved by over 1 Å. Its energy and levels include that rearrangement. With the passivant: In HSE06 the far atoms' potential fits the model of charge +5 and +4 poorly, so its correction is less sure.", "HSE06": 1.55, "HISS": 2.14, "TASK": 0.75, "r²SCAN": 0.76}], "agreement": {"margin": 0.05, "HISS against HSE06": {"on_each_member's_sign": {"agree": 4, "disagree": 0}, "on_each_pair's_order": {"agree": 6, "disagree": 0}, "mean_difference": 0.643, "mean_absolute_difference_as_percent_of_the_mean_size": 35.4, "mean_absolute_difference_in_changes_between_members_as_percent_of_their_mean_size": 18.9}, "TASK against HSE06": {"on_each_member's_sign": {"agree": 4, "disagree": 0}, "on_each_pair's_order": {"agree": 6, "disagree": 0}, "mean_difference": -0.8, "mean_absolute_difference_as_percent_of_the_mean_size": 44.0, "mean_absolute_difference_in_changes_between_members_as_percent_of_their_mean_size": 10.8}, "r²SCAN against HSE06": {"on_each_member's_sign": {"agree": 4, "disagree": 0}, "on_each_pair's_order": {"agree": 5, "disagree": 0, "too_close_to_tell": 1}, "mean_difference": -0.795, "mean_absolute_difference_as_percent_of_the_mean_size": 43.7, "mean_absolute_difference_in_changes_between_members_as_percent_of_their_mean_size": 15.1}}}, {"quantity": "the level +4/−1 with the passivant, in eV over the valence edge of amorphous InGaZn₄O₇", "methods_and_checks": ["Plane-wave PAW DFT, with waves that fade out about a cutoff of 510 eV and end at 561, the one k-point (¼, ¼, ¼) and 0.01 eV of Gaussian smearing. The meta-GGA r²SCAN and the screened hybrid HSE06 each relaxed all the atoms, at a fixed lattice. The learned potential PET-MAD proposed the forms. Each defect is in its lowest held charge, and a group such as OH is whole unless a note says otherwise. A layer's band edges are calculated apart, in the same functional on a k-mesh, and lined up by the potential at its inner atoms. They are the bulk material's, and lack a thin layer's confinement, though a monolayer's are those of the lone sheet. A crystal's have r²SCAN's shift from spin–orbit coupling, which nothing else has, and a glass's lie in the tails of its bands. Against 10 measured activation energies of H₂'s reaction with dangling bonds and of the H's loss, with zero-point terms, HSE06 was 0.35 eV off on average (16% of their size). That missed our marks, but beat predicting no change between like cases. The others' mean misses were: HISS 0.36 eV (17%), r²SCAN 0.39 eV (18%). At the Si and Ge of a channel, its barriers counted from H₂ in the gas were on average 0.33 eV too low (21%), and its energies to free an H atom 0.48 eV too high (18%). Some of the measured barriers count from H₂ dissolved in the oxide, which could move that first error by 0.1 eV (6%) either way. Those are all in Si, SiGe, SiC or SiO₂, and no other material's, passivant's or step's energy was checked. r²SCAN's anharmonic X–H stretches were on average 2.6% from 12 measured ones, some of them on free surfaces. That failed our check, as it did no better between like cases than predicting no change. Against 10 measured levels of dangling bonds at Si and SiC under SiO₂, HSE06 was 0.58 eV off on average (28% of the gap). That failed our check, as it did no better between like cases than predicting no change. On Si its +1/0 levels were on average 0.31 eV too low (28%), and its 0/−1 levels 0.13 eV too high (12%). On SiC those of a C adatom over a second-layer C, which may not be the measured centre, were 2.01 eV too high (62%). Against 46 measured levels of main-group defects in bulk crystals, placed in the middle of such stacks' channels, HSE06 gave a value for 43, and was 0.13 eV off on average (7% of the gap). That missed our marks, but beat predicting no change between like cases. Against 24 measured levels of transition metals placed likewise, HSE06 was 0.18 eV off on average (13% of the gap). That passed our check. Against 9 measured levels in insulators, which are less surely assigned, HSE06 gave a value for 7, and was 0.54 eV off on average (8% of the insulator's calculated gap), mostly too low. That missed our marks, but beat predicting no change between like cases. Against 36 measured valence offsets at insulators, HSE06 was 0.73 eV off on average (36% of their size), mostly too low. That missed our marks, but beat predicting no change between like cases. HSE06's isotropic hyperfine couplings were a median of 22% from 9 measured ones. That missed our marks, but beat predicting no change between like cases."], "members": [{"member": "at a depth of 2.7 Å (O84, which was bonded to three Zn and one Ga)", "note": "In HSE06's charge +5 the passivant has left the vacancy's neighbours, and bonds only to O76 and O104. The vacancy has itself moved or spread, so that charge's energies and levels include a rearrangement, which the bare defect's may lack. In HSE06's charge +4 and +3 the passivated vacancy has moved or spread, by the test that the bare one has. Such a charge's energies and levels include that rearrangement. Bare: In HSE06's charge +2 the stack has rebonded well beyond the defect, and an atom over 5 Å away has moved by over 1 Å. Its energy and levels include that rearrangement. With the passivant: In HSE06 these atoms have left their sites in the clean stack, by up to 2.2 Å: in charge +5, O104 and O131; in charge +4 and +3, N264, O104, O117, O131 and O210; in charge +2, N264. The energies and levels of such a charge include that rearrangement. With the passivant: In charge +5 the atoms ended in different forms in HSE06 and r²SCAN, so part of their difference is one of structure. With the passivant: In HSE06's charge +5, +4, +3 and +2 the stack has rebonded well beyond the defect, and an atom over 5 Å away has moved by over 1 Å. Its energy and levels include that rearrangement. With the passivant: In HSE06 the far atoms' potential fits the model of charge +5 poorly, so its correction is less sure.", "HSE06": 2.04, "TASK": 0.97}, {"member": "at a depth of 6.7 Å (O86, which was bonded to two Ga and one Zn)", "note": "In HSE06's charge +5 the passivant has left the vacancy's neighbours, and bonds only to O100 and O102. The vacancy has itself moved or spread, so that charge's energies and levels include a rearrangement, which the bare defect's may lack. In HSE06's charge +4 the passivant has left the vacancy's neighbours, and bonds only to O100 and O102. The vacancy has itself moved or spread, so that charge's energies and levels include a rearrangement, which the bare defect's may lack. In HSE06's charge +2 and +1 the passivated vacancy has moved or spread, by the test that the bare one has. Such a charge's energies and levels include that rearrangement. Bare: In charge +1 the atoms ended in different forms in HSE06 and r²SCAN, so part of their difference is one of structure. With the passivant: In HSE06 these atoms have left their sites in the clean stack, by up to 2.4 Å: in charge +5 and +4, Zn23, Zn45, Zn49, Zn61, O100 and O143; in charge +3, N264, Zn49 and O100; in charge +2 and +1, N264 and O100. The energies and levels of such a charge include that rearrangement. With the passivant: In charge +5 and +1 the atoms ended in different forms in HSE06 and r²SCAN, so part of their difference is one of structure. With the passivant: In HSE06's charge +5 and +4 the stack has rebonded well beyond the defect, and an atom over 5 Å away has moved by over 1 Å. Its energy and levels include that rearrangement. With the passivant: In HSE06 the far atoms' potential fits the model of charge +5 and +4 poorly, so its correction is less sure.", "HISS": 2.45, "TASK": 0.99, "r²SCAN": 0.95}]}]}